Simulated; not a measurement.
{"formula": "In6Br5Cl", "space_group": "Immm", "property": "effective masses", "method": {"name": "r²SCAN+rVV10 without spin–orbit coupling or phonons, as the bare bands' conductivity masses, averaged over each edge's carriers at 300 K", "program": "The DFT code and BoltzTraP2 26.3.1", "known_error": "In our tests against HSE06 with spin–orbit coupling, r²SCAN's mean masses were 8% off for the electrons of 12 semiconductors and 13% off for the holes of nine, which were mostly too light."}, "notes": ["A carrier's mass is the harmonic mean over directions.", "The distance to the next band is the least at one k-point, among the states within 0.1 eV of the edge.", "Spin–orbit coupling on its heavy atoms can change the masses markedly.", "Coordinates of k are in the reciprocal axes of the conventional cell.", "The remaining notes are on the crystal's structure and ground state.", "The gap of a halide in r²SCAN+rVV10 is typically 25 to 35% too narrow, by our tests."], "caution": "Some of these results are doubtful; see the notes after them.", "values": {"electron_mass_mₑ": 0.18, "electron_masses_by_direction_mₑ": {"along b": 0.18, "along c": 0.18, "along a": 0.19}, "electron_density_of_states_mass_mₑ": 0.4, "effective_density_of_conduction_states_at_300_K_per_cm3": 6.3e+18, "conduction_bottom_at": "zone-boundary point k = (0, 0, 1)", "distance_to_the_next_conduction_band_eV": 0.46, "hole_mass_mₑ": 0.28, "hole_masses_by_direction_mₑ": {"along a": 0.27, "along b": 0.27, "along c": 0.29}, "hole_density_of_states_mass_mₑ": 0.62, "effective_density_of_valence_states_at_300_K_per_cm3": 1.2e+19, "valence_top_at": "zone-boundary point k = (0, 0, 1)", "distance_to_the_next_valence_band_eV": 0.48}, "structure": {"cell": {"a": 5.52, "b": 7.796, "c": 16.534}, "sites": [["In", "4g", 0, 0.2571, 0], ["In", "8l", 0, 0.246, 0.3363], ["Br", "2b", 0, 0.5, 0.5], ["Br", "4i", 0, 0, 0.1652], ["Br", "4j", 0.5, 0, 0.3317], ["Cl", "2c", 0.5, 0.5, 0]], "relaxed_in": "r²SCAN+rVV10", "starting_structure": "a calculated one from the Alexandria database"}, "ground_state": {"method": "r²SCAN+rVV10", "program": "dft", "energy_above_hull_meV_per_atom": 52, "magnetic_order": "none"}, "notes_on_the_results": {"notes": ["With spin–orbit coupling the conduction bottom is at Γ, so the electrons' masses may differ from these.", "The remaining notes are on the crystal's structure and ground state.", "The crystal's relaxation began in space group C2/m with 12 atoms in the primitive cell, and ended within 0.03 Å of the higher symmetry of space group Immm."]}, "run_times": {"this_property": ["r²SCAN+rVV10 single point with band energies, 6 runs (12 atoms, 24 k-points): from 6 s (bands at 47 k-points) to 35 s (bands at 320 k-points) on 16 vCPUs (Intel Xeon), summing to 2.1 min.", "BoltzTraP2, band interpolation and Boltzmann transport (12 atoms, 5 bands, 764 irreducible k-points): 22 s on 4 vCPUs (Intel Xeon).", "Together these used 36 vCPU-minutes."]}}